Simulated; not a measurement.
{"film": "amorphous In–Zn oxide (In:Zn = 1:2)", "defect": "an oxygen vacancy", "method": "Plane-wave PAW DFT in VASP 6.6.1, with the potentials In_d, Ga_d_GW, Zn, O and H, at 450 eV, in a periodic amorphous cell of about 72 metal atoms, made self-consistent at the one k-point (¼, ¼, ¼). Each run begins with a rough one in PBEsol, which in a charged cell gives a BRMIX warning, as it starts from neutral atoms. Every run is a single point at a structure that r²SCAN relaxed in our DFT code, in a cell that a learned potential had quenched. A defect's structure is a minimum from a search about one site. It needn't be the lowest there, nor its charge the stable one. The cell has one defect for about 100 O, and a uniform background cancels any charge. Its O are matched to the perfect film's by the least movement, which also names any vacant site, and a distance from the defect is from the nearest of that site and its H. The O K edge is the absorption of X-rays by one O's 1s electron, in the dipole approximation, as the mean of three polarisations. The cell is made self-consistent, without spin, with a whole 1s electron or half of one taken from that O and from the cell, in the meta-GGA r²SCAN or LAK. With that density held, the empty levels are found at four special k-points. A line's energy is its level, plus the cost in total energy of the whole hole in the same functional, plus one constant for each method, which puts crystalline ZnO's highest peak at 537.6 eV, the median of seven published spectra, which span 1.1 eV. Lines are Gaussians, 1 eV wide at half height, and there are no vibrations or excitations of a second electron. Everything is for 528 to 548 eV. The edge is where the cross-section first reaches 0.25 Mb, the mean energy is weighted by it, and a peak is a maximum that stands out by 3% of the highest. An initial-state shift is the depth of r²SCAN's 1s level with no hole, less the mean in the perfect cell. For that, the levels of the half of the atoms that lie furthest from the defect are aligned with the perfect cell's. The O is the hydroxyl's, or at a vacancy the one within 4 Å whose level the vacancy changes most, up or down. It's compared with the O at the same site of the perfect film. A film's spectrum would be the mean over all its O. The initial-state shifts aren't corrected for the charged defect's periodic images or background. In, Ga and Zn count as bonded to O within 2.65, 2.35 and 2.5 Å, and to H within 2.45, 2.2 and 2.25, and H to O within 1.3.", "film's_making": "The film is modelled by 7 cubic, periodic and stoichiometric cells of 156 atoms, with no surface and no hydrogen of their own. A learned potential cooled each from a melt, at 10 K/ps from 1,900 to 700 K, at no pressure. 1 more of this film's cells was dropped for beginning to crystallise. r²SCAN relaxed the cells to zero pressure, though a cube keeps a shear stress of about 1 GPa, and aged them: it put a vacancy (neutral, and +2) or a proton at each O, or a hydride beside each metal atom, relaxed, undid that and relaxed again, and kept any form that was over 0.04 eV lower with no O–O or metal–metal bond. A wider search can still find lower ones. A sputtered or ALD film isn't made so, and its structure may differ.", "known_errors": "At three sites in r²SCAN with a whole hole, a 3×3×3 mesh in place of the four k-points changed the cross-section by 1% on average, and moved the edge and peaks by at most 0.1 eV, though a faint peak can come or go. No larger cell was tried, and no second code has repeated a spectrum.", "lab_check": "Six measured peaks of crystalline β-Ga₂O₃, In₂O₃ and Mg(OH)₂ were compared with our nearest ones. On the scale that we had fixed beforehand, from the highest peaks of ZnO and MgO, r²SCAN's with a whole hole were 1.0 eV off on average, or 30% of the peaks' spacing, which misses our bar of 15%. That matched different peaks of MgO, so after seeing the spectra we set the scale here on ZnO alone. On it the miss is 0.5 eV (15%) with a whole hole in either functional, which is no fresh test. Half a hole does as well on the oxides, but gives no separate first peak in the hydroxide. The heights weren't checked, and we found no measured spectrum of a film like these or of a defect.", "series": "O K edges: oxygen vacancies in amorphous In–Zn oxide (In:Zn = 1:2)", "cell": {"name": "cell 4, site 102", "atoms_with_no_defect": "In24 Zn48 O84", "side_Å": 12.48, "film's_density_g/cm³": 6.17}, "charge": "+2", "metals_about_the_vacant_site_in_the_perfect_film": "Zn5", "atoms_within_4_Å_of_the_defect_or_described_below,_by_their_numbers_in_this_cell,_xyz_in_Å": "the vacant site: 0.00 0.00 0.00; O 87: -1.70 1.04 0.08; Zn 58: -0.93 0.10 1.80; O 152: 1.03 -0.15 1.77; Zn 26: 2.05 0.49 0.26; Zn 31: -0.21 1.74 -1.24; O 132: 1.39 0.70 -1.60; Zn 40: 0.89 -1.99 1.14; Zn 53: -2.34 -0.46 -0.85; O 134: -1.17 -0.79 -2.40; O 124: -1.36 -1.75 2.24; O 128: 0.25 3.14 0.12; In 5: 0.82 -0.94 -3.03; O 79: -1.10 1.76 2.76; O 136: 2.42 -2.52 0.11; O 147: -0.05 -3.51 0.22; O 109: -2.69 -2.29 -0.54; In 16: -1.66 3.02 1.14; O 106: -1.54 2.11 -2.67; O 148: 2.92 1.76 1.59; O 100: 3.93 0.03 -0.37", "about_this_form": ["A wider search in r²SCAN has since found a lower form at this site and charge.", "The film doesn't go back once this defect is undone, so its changes include a lasting rearrangement."], "O": "atom 106", "is": "the most changed O within 4 Å", "neighbours_(and_how_many_O_each_metal_has)": "Zn at 1.96 Å (4 O), Zn at 1.98 Å (4 O), In at 2.14 Å (5 O), In at 2.46 Å (5 O)", "from_the_defect_Å": 3.73, "in_the_perfect_film": "Zn at 1.92 Å (4 O), Zn at 1.93 Å (4 O), In at 2.08 Å (6 O)", "moved_from_there_Å": 0.55, "initial-state_shift_in_r²SCAN_eV": 0.01, "of_which_the_change_from_the_perfect_film_eV": 0.53, "absorption_in_the_perfect_film": {"cross-section_in_Mb_at_every_0.5_eV_from_528_eV": {"r²SCAN, whole hole": "0.00 0.00 0.00 0.00 0.02 0.05 0.12 0.24 0.38 0.55 0.69 0.83 0.91 0.90 0.84 0.76 0.68 0.64 0.67 0.74 0.76 0.71 0.60 0.51 0.49 0.50 0.54 0.56 0.51 0.44 0.41 0.40 0.36 0.34 0.33 0.30 0.29 0.30 0.29 0.28 0.28", "r²SCAN, half a hole": "0.00 0.00 0.01 0.02 0.06 0.12 0.20 0.29 0.38 0.48 0.63 0.79 0.92 0.99 0.93 0.85 0.82 0.77 0.77 0.85 0.94 0.88 0.74 0.66 0.65 0.68 0.70 0.69 0.62 0.55 0.54 0.48 0.44 0.42 0.38 0.35 0.35 0.34 0.31 0.31 0.34", "LAK, whole hole": "0.00 0.00 0.00 0.00 0.02 0.05 0.13 0.24 0.38 0.54 0.69 0.84 0.92 0.89 0.82 0.74 0.68 0.63 0.65 0.72 0.74 0.70 0.59 0.49 0.47 0.48 0.51 0.53 0.50 0.43 0.39 0.39 0.35 0.33 0.33 0.30 0.28 0.29 0.29 0.27 0.27"}, "peaks_in_eV_(and_Mb)": {"r²SCAN, whole hole": "534.1 (0.91), 537.8 (0.76), 541.4 (0.56)", "r²SCAN, half a hole": "534.5 (0.99), 538.1 (0.95), 541.2 (0.70)", "LAK, whole hole": "534.0 (0.92), 537.8 (0.74), 541.4 (0.53)"}, "edge_eV": {"r²SCAN, whole hole": 531.55, "r²SCAN, half a hole": 531.3, "LAK, whole hole": 531.53}, "mean_energy_eV": {"r²SCAN, whole hole": 538.35, "r²SCAN, half a hole": 538.54, "LAK, whole hole": 538.3}}, "absorption_with_the_defect": {"cross-section_in_Mb_at_every_0.5_eV_from_528_eV": {"r²SCAN, whole hole": "0.00 0.00 0.00 0.00 0.01 0.03 0.09 0.25 0.53 0.77 0.82 0.80 0.74 0.65 0.66 0.73 0.77 0.76 0.78 0.85 0.90 0.84 0.73 0.64 0.52 0.45 0.46 0.46 0.41 0.37 0.36 0.34 0.31 0.30 0.28 0.27 0.27 0.26 0.25 0.24 0.25", "r²SCAN, half a hole": "0.00 0.00 0.00 0.01 0.03 0.08 0.18 0.36 0.58 0.72 0.81 0.87 0.79 0.71 0.72 0.77 0.81 0.83 0.90 1.04 1.09 1.03 0.99 0.84 0.67 0.64 0.63 0.58 0.52 0.48 0.45 0.41 0.37 0.35 0.33 0.33 0.32 0.29 0.27 0.27 0.29", "LAK, whole hole": "0.00 0.00 0.00 0.00 0.01 0.03 0.10 0.27 0.56 0.77 0.80 0.77 0.71 0.64 0.65 0.71 0.75 0.74 0.75 0.82 0.87 0.81 0.70 0.62 0.51 0.43 0.44 0.44 0.40 0.36 0.35 0.33 0.31 0.29 0.28 0.27 0.27 0.26 0.25 0.23 0.25"}, "peaks_in_eV_(and_Mb)": {"r²SCAN, whole hole": "532.9 (0.82), 538.0 (0.90)", "r²SCAN, half a hole": "533.4 (0.87), 537.9 (1.09)", "LAK, whole hole": "532.8 (0.80), 538.0 (0.87)"}, "edge_eV": {"r²SCAN, whole hole": 531.5, "r²SCAN, half a hole": 531.23, "LAK, whole hole": 531.46}, "mean_energy_eV": {"r²SCAN, whole hole": 538.1, "r²SCAN, half a hole": 538.26, "LAK, whole hole": 538.07}}, "change_from_the_perfect_film_eV": {"edge": {"r²SCAN, whole hole": -0.05, "r²SCAN, half a hole": -0.07, "LAK, whole hole": -0.07}, "mean energy": {"r²SCAN, whole hole": -0.25, "r²SCAN, half a hole": -0.28, "LAK, whole hole": -0.24}}, "run_times": ["r²SCAN ground state, with core levels and field gradients, in VASP, 2 runs (155 to 156 atoms): 545 to 675 s each on 16 vCPUs (AMD EPYC).", "r²SCAN single point with a core hole, and its absorption at that density, in VASP, 2 runs (155 to 156 atoms): 1,486 to 1,749 s each on 16 vCPUs (AMD EPYC, Intel Xeon).", "r²SCAN single point with half a core hole, and its absorption at that density, in VASP, 2 runs (155 to 156 atoms): 1,653 to 2,467 s each on 16 vCPUs (Intel Xeon).", "LAK single point with a core hole, and its absorption at that density, in VASP, 2 runs (155 to 156 atoms): 1,499 to 1,785 s each on 16 vCPUs (AMD EPYC, Intel Xeon).", "LAK ground state, with core levels and field gradients, in VASP, 2 runs (155 to 156 atoms): 647 to 681 s each on 16 vCPUs (AMD EPYC)."]}